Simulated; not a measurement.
{"formula": "RbAgSe4", "space_group": "P2_12_12_1", "property": "self-trapping of a carrier as a small polaron", "of": {"carrier": "hole"}, "method": {"name": "r²SCAN+rVV10 supercell at one k-point, searched from several distortions in PBEsol, with the carrier's self-interaction avoided by taking its energy from an orbital of the distorted, neutral cell and its forces from a run with a twentieth of it, and corrected for the cell's size", "program": "VASP 6.6.1, with our DFT code for the permittivities, and pydefect 0.10.1 for the correction", "known_error": "In 34 cases in oxides and halides, of which only three were free holes, it agreed with measurement on whether a carrier traps itself."}, "notes": ["Only a few of the crystal's bonds and sites were distorted, so a trap elsewhere isn't ruled out.", "The remaining notes are on the crystal's structure and ground state.", "r²SCAN+rVV10 puts Cu's and Ag's filled d levels too high, so such a compound's gap is typically 0.6 to 1.1 eV too narrow, and can close."], "values": {"trapping_energy_eV": 0.0}, "structure": {"cell": {"a": 5.765, "b": 8.852, "c": 13.274}, "sites": [["Rb", "4a", 0.1654, 0.055, 0.3388], ["Ag", "4a", 0.0353, 0.1349, 0.0661], ["Se", "4a", 0.0873, 0.5799, 0.9227], ["Se", "4a", 0.1301, 0.6825, 0.6153], ["Se", "4a", 0.135, 0.3626, 0.8168], ["Se", "4a", 0.1917, 0.8617, 0.1034]], "relaxed_in": "r²SCAN+rVV10", "starting_structure": "a measured one from the Crystallography Open Database"}, "ground_state": {"method": "r²SCAN+rVV10", "program": "our DFT code", "energy_above_hull_meV_per_atom": 0, "magnetic_order": "none"}, "notes_on_the_results": {"notes": ["The supercell has 48 atoms, and its images lie 10.6 Å apart. In that cell, at one mean-value k-point, away from Γ, VASP relaxed eight starting distortions with PBEsol, and then with r²SCAN+rVV10 the lowest that stayed localised and the likeliest that didn't. In r²SCAN+rVV10, at that k-point, the undistorted cell's highest filled orbital is 75% on Se and 23% on Ag, counting only what lies within spheres about the atoms.", "No self-trapped hole was found. Held on and around one Se (one with 1 Ag, 2 Rb and 2 Se neighbours), it costs 0.08 eV more than a free hole at the valence-band top, and is on the verge of spreading out. So the trapping energy is given as 0, though that cost is within this method's error. A large polaron, wider than the cell, isn't ruled out.", "A starting distortion around a single atom was calculated for Se and Ag, and for no other element. A lower state may have been missed, since the starting structures covered two of the four sites of Se."]}, "run_times": {"this_property": ["Our DFT code, r²SCAN single point (24 atoms, 16 k-points): 30 s on 4 vCPUs (AMD EPYC).", "Our DFT code, r²SCAN single point (24 atoms, 60 k-points): 22 s on 16 vCPUs (AMD EPYC).", "Our DFT code, r²SCAN single point with band energies, 2 runs (24 atoms, 16 k-points): 21 s (bands at 21 k-points) and 38 s (bands at 43 k-points) on 16 vCPUs (AMD EPYC).", "Our DFT code, r²SCAN single point with band energies (24 atoms, 16 k-points, bands at 6 k-points): 36 s on 4 vCPUs (AMD EPYC).", "Our DFT code, r²SCAN DFPT Γ-point phonons, permittivity and Born charges with their ground state (24 atoms, 36 k-points, further k-points of its own for the field's response): 6.9 min on 16 vCPUs (AMD EPYC).", "pydefect, finite-size charge corrections, 2 runs: 3 s each on 4 vCPUs (AMD EPYC)."]}}